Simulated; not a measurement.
{"formula": "Ag2TeSe", "space_group": "Cm", "property": "Seebeck coefficient against doping and temperature", "of": {"carriers": "holes"}, "method": {"name": "Boltzmann equation at a constant relaxation time, on HSE06's bands with spin–orbit coupling, as our own script fitted them to its levels and r²SCAN's", "program": "The DFT code and BoltzTraP2 26.3.1", "known_error": "In our tests on five undoped semimetals at 300 K, it had the wrong sign in two, and missed the measured coefficients by 8 to 79 μV/K, while it gave another, Fe₂VAl, a false gap of about 1 eV. In later tests with the DFT code on ScAs and WSi₂, whose bands overlap by over 1 eV, it had the right signs, and missed their small coefficients by up to 7 μV/K. Our only test on a doped crystal whose bands overlap by over 0.1 eV in r²SCAN was Cu₃SbSe₄, which is really a semiconductor, and there it missed measured coefficients by up to 370 μV/K."}, "notes": ["Each mass is that of one parabolic band with as many holes and the same conductivity or Seebeck coefficient. Those are of the holes alone, and count the undoped crystal's own among them.", "The values without an axis are for grains of all orientations side by side. In so low a symmetry the axes are the conductivity's principal ones, which are found anew at each doping and temperature.", "While one sign of carrier conducts, the coefficient depends on how the relaxation time changes with energy, and not on its length. The second set of values has scattering in proportion to the density of states, which in doped crystals missed measurements by more, nearly always falling short, and sometimes had the wrong sign. Among undoped semimetals it had the measured sign in CoSi, NbP, NbAs, TaAs and ScAs, but on r²SCAN's bands not in Fe₂VAl.", "Doping only moves the Fermi level in the static crystal's bands, which is crude at 10²¹ per cm³. Phonon drag and polarons are left out, and whether the crystal can be so doped or so heated isn't calculated.", "The remaining notes are on the crystal's structure and ground state.", "r²SCAN+rVV10 puts Cu's and Ag's filled d levels too high, so such a compound's gap is typically 0.6 to 1.1 eV too narrow, and can close."], "caution": "Some of these results are doubtful; see the notes after them.", "structure": {"cell": {"a": 8.129, "b": 4.551, "c": 5.925, "beta": 105.25}, "sites": [["Ag", "2a", 0, 0, 0], ["Ag", "2a", 0.1098, 0, 0.5674], ["Te", "2a", 0.343, 0, 0.0748], ["Se", "2a", 0.4321, 0, 0.5435]], "relaxed_in": "r²SCAN+rVV10", "starting_structure": "a calculated one from the Alexandria database"}, "values": {"net_doping_per_cm3": [1e+18, 1e+19, 1e+20, 1e+21], "seebeck_coefficient_microvolt_per_K": {"300 K": [-11, -11, -12, 9], "600 K": [-20, -20, -19, 17], "900 K": [-26, -26, -23, 23]}, "seebeck_coefficient_with_scattering_by_density_of_states_microvolt_per_K": {"300 K": [-8, -8, -8, -1], "600 K": [-12, -12, -10, -2], "900 K": [-19, -18, -16, -2]}, "seebeck_coefficient_by_axis_microvolt_per_K": {"best conducting": {"300 K": [-31, -31, -33, 14], "600 K": [-57, -57, -59, 27], "900 K": [-77, -77, -78, 42]}, "second": {"300 K": [15, 15, 14, 11], "600 K": [30, 30, 30, 20], "900 K": [44, 44, 43, 22]}, "third": {"300 K": [1, 1, 0, -9], "600 K": [5, 5, 5, -21], "900 K": [13, 13, 14, -25]}}, "conductivity_over_relaxation_time_1e18_per_ohm_m_s": {"300 K": [54, 54, 53, 48], "600 K": [55, 55, 53, 50], "900 K": [57, 56, 55, 53]}, "conductivity_over_relaxation_time_by_axis_1e18_per_ohm_m_s": {"best conducting": {"300 K": [86, 85, 78, 78], "600 K": [87, 86, 79, 78], "900 K": [90, 90, 83, 78]}, "second": {"300 K": [48, 49, 51, 46], "600 K": [49, 49, 51, 48], "900 K": [50, 50, 52, 52]}, "third": {"300 K": [29, 29, 29, 21], "600 K": [29, 29, 29, 24], "900 K": [30, 30, 30, 29]}}, "undoped_seebeck_coefficient_microvolt_per_K": {"300 K": -11, "600 K": -20, "900 K": -26}, "undoped_seebeck_coefficient_with_scattering_by_density_of_states_microvolt_per_K": {"300 K": -8, "600 K": -13, "900 K": -19}, "undoped_seebeck_coefficient_by_axis_microvolt_per_K": {"best conducting": {"300 K": -31, "600 K": -57, "900 K": -77}, "second": {"300 K": 15, "600 K": 30, "900 K": 44}, "third": {"300 K": 1, "600 K": 5, "900 K": 13}}, "undoped_conductivity_over_relaxation_time_1e18_per_ohm_m_s": {"300 K": 55, "600 K": 55, "900 K": 57}, "undoped_conductivity_over_relaxation_time_by_axis_1e18_per_ohm_m_s": {"best conducting": {"300 K": 86, "600 K": 87, "900 K": 90}, "second": {"300 K": 48, "600 K": 49, "900 K": 50}, "third": {"300 K": 29, "600 K": 29, "900 K": 30}}, "undoped_carriers_of_each_sign_per_cm3": {"300 K": 3.6e+20, "600 K": 3.8e+20, "900 K": 4.2e+20}, "fermi_level_below_the_valence_band_top_eV": {"300 K": [0.3, 0.3, 0.32, 0.55], "600 K": [0.3, 0.3, 0.32, 0.55], "900 K": [0.3, 0.3, 0.32, 0.54]}, "conductivity_mass_in_electron_masses": {"300 K": [0.49, 0.49, 0.5, 0.61], "600 K": [0.5, 0.5, 0.51, 0.63], "900 K": [0.52, 0.52, 0.53, 0.64]}, "seebeck_mass_in_electron_masses": {"300 K": [0.54, 0.54, 0.55, 0.53], "600 K": [0.55, 0.55, 0.55, 0.61], "900 K": [0.57, 0.57, 0.57, 0.67]}, "highest_power_factor_over_relaxation_time_1e10_W_per_m_K2_s": {"300 K": 0.43, "600 K": 1.5, "900 K": 2.8}, "doping_at_that_power_factor_per_cm3": {"300 K": 1e+21, "600 K": 1e+21, "900 K": 1e+21}, "seebeck_coefficient_at_that_power_factor_microvolt_per_K": {"300 K": 9, "600 K": 17, "900 K": 23}, "overlap_of_these_bands_eV": 0.58}, "ground_state": {"method": "r²SCAN+rVV10", "program": "dft", "energy_above_hull_meV_per_atom": 104, "magnetic_order": "none"}, "notes_on_the_results": {"notes": ["The bands are r²SCAN's, corrected by a fit to HSE06's own levels at 84 k-points. Near the edges the fit misses a point that is left out of it by about 20 meV, on average.", "The bands have an overlap of 0.58 eV, against an overlap of 0.68 eV in r²SCAN with spin–orbit coupling. A narrow gap or an overlap can change much with the method, and these results with it.", "Within 0.3 eV of their top, the valence bands have maxima at Γ (one valley). Near the conduction band's bottom the fit misses one of HSE06's own levels by 39 meV.", "BoltzTraP2 interpolated the bands from 639 k-points that symmetry leaves distinct, and misses further points in and around the overlap by about 7 meV.", "If the real crystal has a gap, even HSE06 may leave it too narrow or closed, since the structure was relaxed without one, which can move the bonds that set it.", "The undoped crystal's own electrons and holes change the coefficient by 10 μV/K or more up to 10²⁰ per cm³ at 300 K, up to 10²¹ at 600 K and up to 10²¹ at 900 K, and the second set's often at heavier doping and lower temperature too. Those values, of which some even have their sign reversed, hang on the overlap, and on giving electrons and holes the same relaxation time.", "The undoped values hang on the overlap, and the coefficient above all on the assumption that electrons and holes have the same relaxation time.", "The highest power factor is sought among the dopings of 10¹⁷ to 10²¹ per cm³ that give the coefficient the carriers' own sign, and leave the Fermi level within 0.5 eV of the overlap. At 300, 600 and 900 K it is still rising at one of those limits. At 300, 600 and 900 K its coefficient is under 100 μV/K in size, so the carriers' own conduction of heat would leave a poor thermoelectric."]}, "run_times": {"this_property": ["r²SCAN single point (4 atoms, 100 k-points): 9 s on 4 vCPUs (AMD EPYC).", "r²SCAN single point (4 atoms, 2,160 k-points): 17 s on 16 vCPUs (AMD EPYC).", "r²SCAN single point with band energies, 2 runs (4 atoms, 450 k-points): 13 s (bands at 516 k-points) and 27 s (bands at 1,926 k-points) on 16 vCPUs (AMD EPYC).", "r²SCAN single point with band energies, 2 runs (4 atoms, 450 k-points): 16 s (bands at 41 k-points) and 16 s (bands at 37 k-points) on 4 vCPUs (AMD EPYC).", "r²SCAN+SOC single point with band energies, 8 runs (4 atoms, 486 k-points): from 18 s (bands at 60 k-points) to 1.8 min (bands at 133 k-points) on 16 vCPUs, summing to 4.7 min.", "Gaussian-process model of a hybrid's correction to the bands, 4 runs: 1 to 2 s each on 4 vCPUs (Intel Xeon), summing to 6 s.", "HSE06+SOC single point with band energies, 3 runs (4 atoms, 48 k-points, light settings): from 60 s (bands at 20 k-points) to 2.3 min (bands at 27 k-points) on 16 vCPUs, summing to 4.3 min.", "BoltzTraP2, band interpolation and Boltzmann transport (4 atoms, 12 bands, 639 irreducible k-points): 12 s on 4 vCPUs (Intel Xeon).", "BoltzTraP2, band interpolation and search for valleys (4 atoms, 12 bands, 639 irreducible k-points): 8 s on 4 vCPUs (Intel Xeon).", "Together these used 2.7 vCPU-hours."]}}